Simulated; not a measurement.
{"formula": "KLaS2", "space_group": "R-3m", "property": "point defect", "of": {"defect": "interstitial S"}, "method": {"name": "HSE06 supercell at one k-point, with the atoms held where r²SCAN+rVV10 left them after a search in PBEsol, and corrected for its size", "program": "VASP 6.6.1, with our DFT code for the band gap and the permittivities, and pydefect 0.10.1 for the correction"}, "notes": ["Charges from +4 to −2 were calculated, in a supercell of 48 atoms whose images lie 11.5 Å apart. There, at one mean-value k-point, away from Γ, VASP relaxed 25 defect structures with PBEsol, and then, with r²SCAN+rVV10, the best at each charge that the defect held. A relaxation stops, often at its first step in the second functional, once it is predicted to gain under 4 meV more in the first or 8 meV in the second, and that gain is counted. One that runs out of steps may have up to 50 meV left. The size correction (after Kumagai and Oba) uses a static permittivity of 7.2 to 13.9 by axis.", "Only its likeliest places were calculated, so a lower one may have been missed. Only the nearest neighbours are listed, so longer bonds may be left out.", "The remaining notes are on the crystal's structure and ground state.", "The gap in r²SCAN+rVV10 is typically 20 to 30% too narrow, by our tests."], "caution": "Some of these results are doubtful; see the notes after them.", "values": {"host_band_gap_eV": 3.49, "stable_charges": [2, 0, -2], "transition_levels": [{"charges": "+2/0", "above_valence_band_eV": 0.77, "below_conduction_band_eV": 2.71}, {"charges": "0/-2", "above_valence_band_eV": 3.0, "below_conduction_band_eV": 0.49}]}, "structure": {"cell": {"a": 4.273, "c": 21.747}, "sites": [["K", "3a", 0, 0, 0], ["La", "3b", 0, 0, 0.5], ["S", "6c", 0, 0, 0.2374]], "relaxed_in": "r²SCAN+rVV10", "starting_structure": "a measured one from the Crystallography Open Database"}, "ground_state": {"method": "r²SCAN+rVV10", "program": "our DFT code", "energy_above_hull_meV_per_atom": 0, "magnetic_order": "none"}, "notes_on_the_results": {"notes": ["VASP then ran HSE06 on seven of the defect's structures and on the perfect cell, with the atoms held. Those are the states that were stable in r²SCAN or might become so, and the hybrid hasn't tested any other charge. The valence-band top is the perfect cell's highest level, moved by r²SCAN's step from its k-point to the true top, and the gap of 3.5 eV is HSE06's by our DFT code.", "As the Fermi level rises through the gap, the defect's charge goes from +2 to 0, then −2. (+2/0) lies 0.77 eV above the valence-band top and 2.71 eV below the conduction-band bottom. It takes more than one electron at once (negative U), and there the charge +1 lies 0.28 eV higher. (0/−2) lies 3.00 eV above the valence-band top and 0.49 eV below the conduction-band bottom. It takes more than one electron at once (negative U), and there the charge −1 lies 0.50 eV higher.", "Counting from the valence-band top, the study from r²SCAN+rVV10's energies, in the same gap, has (+2/0) at 0.71 eV; (0/−2) at 2.91 eV.", "At a charge of −2, it has 3 La at 2.70 Å, 1 K at 2.73 Å and 4 S at 2.94 to 3.22 Å. At a charge of 0, it has 1 S at 2.06 Å, and one S atom has moved 1.1 Å away from it. At a charge of +2, it has 2 S at 2.08 Å.", "Much of the conduction-band bottom lies on La, whose 4f levels r²SCAN+rVV10 misplaces, so the defect's levels are less sure than usual.", "HSE06 often makes so wide a gap too narrow, by a few tenths of an eV or, in the widest, by over 2 eV, so levels may lie further from one edge or both than is given, and one just inside the true gap may be missed."], "on_the_method": {"known_error": "This sort of defect wasn't checked systematically, but donors' levels deeper than 0.1 eV were 0.3 eV from measured ones on average, and anion vacancies' 0.5 eV."}}, "run_times": {"this_property": ["Our DFT code, r²SCAN single point, 2 runs (4 atoms): 4 s (108 k-points) and 5 s (392 k-points) on 4 vCPUs (AMD EPYC).", "Our DFT code, r²SCAN single point with band energies, 2 runs (4 atoms, 108 k-points): 5 s (bands at 68 k-points) and 6 s (bands at 8 k-points) on 4 vCPUs (AMD EPYC).", "Our DFT code, HSE06 single point with band energies (4 atoms, 108 k-points, bands at 1 k-point): 20 s on 16 vCPUs (Intel Xeon).", "Our DFT code, r²SCAN single point with band energies (4 atoms, 196 k-points, bands at 4 k-points): 5 s on 4 vCPUs (Intel Xeon).", "Our DFT code, r²SCAN DFPT Γ-point phonons, permittivity and Born charges with their ground state (4 atoms, 108 k-points, further k-points of its own for the field's response): 33 s on 4 vCPUs (Intel Xeon).", "pydefect, finite-size charge corrections, 41 runs: 2 to 4 s each on 4 vCPUs, summing to 1.8 min.", "Its runs, timed or not, include those on the perfect crystal, and the semilocal search for the defect's structures."]}}